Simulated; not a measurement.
{"film": "amorphous InGaZnO₄", "defect": "an oxygen vacancy", "method": "Plane-wave PAW DFT in VASP 6.6.1, with the potentials In_d, Ga_d_GW, Zn, O and H, at 450 eV, in a periodic amorphous cell of about 72 metal atoms, made self-consistent at the one k-point (¼, ¼, ¼). Each run begins with a rough one in PBEsol, which in a charged cell gives a BRMIX warning, as it starts from neutral atoms. Every run is a single point at a structure that r²SCAN relaxed in our DFT code, in a cell that a learned potential had quenched. A defect's structure is a minimum from a search about one site. It needn't be the lowest there, nor its charge the stable one. The cell has one defect for about 100 O, and a uniform background cancels any charge. Its O are matched to the perfect film's by the least movement, which also names any vacant site, and a distance from the defect is from the nearest of that site and its H. r²SCAN and LAK are meta-GGAs, and HSE06 is a screened hybrid. A shift is a core electron's binding energy, as XPS sees it, less its element's mean in the perfect cell. An initial-state shift has no hole, and is that of the depth of r²SCAN's 1s level, for the metals too. A shift with the hole comes from the cost in total energy of taking an electron from one atom's O 1s, In 3d, Ga 2p or Zn 2p shell and out of the cell, while the valence electrons relax, without spin, and the atoms and the other core electrons are held. That cost less the 1s level's depth is set against its mean over eight O, or two atoms of that metal, drawn at random from the perfect cell, and the difference is added to the initial-state shift. A defect's cell is aligned with the perfect one on the levels of the half of the atoms that lie furthest from the defect. The atoms described are any hydroxyl's O, the nearest metal to any H on metal and, where electrons are trapped, the nearby metal or pair of metals whose spheres gain most s electrons in r²SCAN. Beside an H, those must also match the metals that hold the electrons in our DFT code. If that leaves no O or no metal, the most changed one is added, which is that within 4 Å whose 1s level the defect moves most, up or down. In, Ga and Zn count as bonded to O within 2.65, 2.35 and 2.5 Å, and to H within 2.45, 2.2 and 2.25, and H to O within 1.3.", "film's_making": "The film is modelled by 8 cubic, periodic and stoichiometric cells of 168 atoms, with no surface and no hydrogen of their own. A learned potential cooled each from a melt, at 10 K/ps from 1,900 to 700 K, at no pressure. r²SCAN relaxed the cells to zero pressure, though a cube keeps a shear stress of about 1 GPa, and aged them: it put a vacancy (neutral, and +2) or a proton at each O, or a hydride beside each metal atom, relaxed, undid that and relaxed again, and kept any form that was over 0.04 eV lower with no O–O or metal–metal bond. A wider search can still find lower ones. A sputtered or ALD film isn't made so, and its structure may differ.", "known_errors": "An initial-state shift can have the wrong sign beside a defect: in our first 450 or so defects, r²SCAN's hole added 0.4 to 1.0 eV at a hydroxyl, and took 0.3 to 1.0 eV from a metal with trapped electrons, 0.2 ± 0.1 from a hydride's metal and 0.1 ± 0.2 from an O beside a vacancy. Beside a charged defect that was alone, with no free carriers, the shifts would be roughly 0.2 eV higher for each positive charge and lower for each negative one, which can be 100% of them, and that isn't added. The few drawn atoms leave the zero of the shifts with a hole unsure by about 0.04 eV, or 8% of a shift of 0.5 eV. In five defects' cells, a cutoff of 600 eV or four k-points moved r²SCAN's shifts by at most 0.01 eV, or 2% of their mean size. Between gases, such shifts were within about 5% of those of PySCF with all electrons, though each metal had only two or three gases. No larger cell was tried, and no second code has repeated a film.", "lab_check": "Against hydroxyls' measured O 1s shifts in eight crystalline hydroxides and oxyhydroxides, r²SCAN's were 14% (0.16 eV) off on average, mostly too small, which passes our bar of 25%. LAK's and HSE06's were 12% off. In amorphous InGaZnO₄, ZnGa₂O₄ and ZnAl₂O₄, seven separations of O 1s from a metal's line, less the same in that metal's own oxide, were 92% (0.23 eV) off in r²SCAN, which misses that bar, though the sources themselves scatter by 0.1 to 0.3 eV. The shifts of metal–metal bonds in GaSe and InSe had the right sign and were 33% too small, but are too few for a test. No shift at a vacancy or a hydride was checked.", "series": "XPS shifts: oxygen vacancies in amorphous InGaZnO₄", "cell": {"name": "cell 5, site 74", "atoms_with_no_defect": "In24 Ga24 Zn24 O96", "side_Å": 12.84, "film's_density_g/cm³": 5.84}, "charge": "+2", "metals_about_the_vacant_site_in_the_perfect_film": "InZn3", "atoms_within_4_Å_of_the_defect_or_described_below,_by_their_numbers_in_this_cell,_xyz_in_Å": "the vacant site: 0.00 0.00 0.00; O 106: 0.53 1.58 0.11; Zn 50: -1.03 1.01 -1.37; Zn 59: 2.07 0.37 0.07; O 141: -1.89 -0.81 -0.71; In 22: -0.09 -2.28 -0.15; O 127: 1.87 -1.60 -0.70; Zn 49: -0.15 1.73 1.91; O 132: -1.49 0.32 2.28; O 131: 0.07 -2.22 1.97; O 90: -2.54 1.80 -0.36; In 10: -3.06 -0.01 0.82; O 129: 2.75 -0.42 1.73; Ga 45: 1.02 3.08 -1.10; O 73: 2.80 1.53 -1.31; O 107: -0.16 2.52 -2.35; Ga 26: -1.39 -1.45 2.82; O 138: -0.72 -2.55 -2.23; O 166: -1.26 0.24 -3.35; Ga 36: -2.49 -2.41 -1.63; O 89: -1.97 -3.31 0.15; O 126: 1.04 1.27 3.49; Zn 48: 3.16 -2.14 0.91", "atoms": [{"line": "O 1s of atom 141", "is": "the most changed O within 4 Å", "neighbours_(and_how_many_O_each_metal_has)": "Ga at 1.94 Å (5 O), In at 2.08 Å (6 O), Zn at 2.12 Å (5 O), In at 2.39 Å (6 O)", "from_the_defect_Å": 2.18, "in_the_perfect_film": "Ga at 1.82 Å (5 O), In at 2.03 Å (6 O), Zn at 2.25 Å (5 O)", "moved_from_there_Å": 0.91, "initial-state_shift_in_r²SCAN_eV": 0.39, "of_which_the_change_from_the_perfect_film_eV": 0.97, "shift_with_the_hole_eV": {"r²SCAN": 0.14, "LAK": 0.14, "HSE06": 0.15}}, {"line": "Zn 2p of atom 59", "is": "the most changed metal within 4 Å", "neighbours": "O at 1.94, 1.96, 1.97 and 2.13 Å; nearest metal Zn at 2.87 Å", "from_the_defect_Å": 2.11, "in_the_perfect_film": "O at 1.92, 1.99, 2.03 and 2.07 Å; nearest metal Zn at 2.78 Å", "moved_from_there_Å": 0.25, "initial-state_shift_in_r²SCAN_eV": 0.41, "of_which_the_change_from_the_perfect_film_eV": 0.93, "shift_with_the_hole_eV": {"r²SCAN": 0.23, "LAK": 0.21, "HSE06": 0.27}}], "other_atoms_within_4_Å": {"columns": "the atom (and its neighbours), its distance from the defect in Å, its initial-state shift in r²SCAN, and the change in that from the perfect film, in eV", "rows": ["O 106 (GaZn3, was GaZn2) 1.67 0.26 0.83", "Zn 50 (5 O) 1.99 0.26 0.70", "In 22 (6 O) 2.28 0.48 0.56", "O 127 (InGaZn2, was InGaZn) 2.56 0.85 0.93", "Zn 49 (4 O, was 5 O) 2.58 0.14 0.07", "O 132 (InGaZn2) 2.74 -0.10 -0.05", "O 131 (In2Ga) 2.97 0.37 0.22", "O 90 (InGaZn2) 3.14 0.32 0.31", "In 10 (6 O) 3.17 0.15 0.17", "O 129 (InZn3) 3.28 0.38 0.34", "Ga 45 (4 O) 3.42 0.02 0.43", "O 73 (InZn2) 3.45 0.01 0.67", "O 107 (InGaZn) 3.45 -0.36 0.07", "Ga 26 (4 O) 3.47 -0.02 -0.01", "O 138 (In2GaZn) 3.47 -0.03 0.07", "O 166 (InGaZn2) 3.59 0.23 0.11", "Ga 36 (5 O) 3.83 0.38 0.60", "O 89 (In3Ga) 3.85 -0.17 -0.03", "O 126 (In2GaZn) 3.86 0.44 0.23", "Zn 48 (4 O) 3.92 0.47 0.43"]}, "initial-state_shifts_in_r²SCAN_of_the_cell's_95_O": {"mean_change_from_the_perfect_film_of_the_13_within_4_Å_eV": 0.36, "greatest_eV": {"here": 0.85, "at_the_same_sites_in_the_perfect_film": 0.68}, "number_over_+0.8_eV": {"here": 1, "at_the_same_sites_in_the_perfect_film": 0}}, "rough_addition_to_the_shifts_beside_the_defect_if_it_were_alone,_with_no_background_or_free_carriers,_as_a_point_charge_in_the_film's_calculated_static_permittivity_eV": 0.4, "mean_seconds_for_one_hole_on_16_vCPUs,_with_the_last_two_starting_from_r²SCAN's_orbitals": {"the start in PBEsol": 294, "r²SCAN": 484, "LAK": 540, "HSE06": 2606}, "run_times": ["r²SCAN ground state, with core levels and field gradients, in VASP, 2 runs (167 to 168 atoms): 483 to 502 s each on 16 vCPUs (AMD EPYC).", "single points with a core hole in r²SCAN, then LAK, then HSE06, in VASP, 2 runs (167 atoms): 3,627 to 4,223 s each on 16 vCPUs (AMD EPYC, Intel Xeon).", "LAK ground state, with core levels and field gradients, in VASP (167 atoms): 713 s on 16 vCPUs (Intel Xeon).", "HSE06 ground state, with core levels and field gradients, in VASP (167 atoms): 2,321 s on 16 vCPUs (AMD EPYC)."]}